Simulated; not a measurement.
{"formula": "LaY2PdPt2Sn3", "space_group": "Amm2", "property": "Mössbauer parameters", "of": {"nucleus": "119Sn"}, "method": {"name": "r²SCAN", "program": "dft", "known_error": "In our tests its isomer shifts missed 27 measured ones by 0.12 mm/s on average, and its splittings were typically a quarter off, and too large for tin(II)."}, "notes": ["The parameters are for atoms at rest. Velocities are for the γ ray of 23.87 keV. The splitting has the sign of eQVzz, for the excited level's tabulated quadrupole moment Q of −132 mb (Stone, IAEA, INDC(NDS)-0833, 2021). A site's number counts its element's sites in the structure's order.", "The isomer shift is against CaSnO₃ or SnO₂, from the density at the nucleus by a straight line that is fitted to the measured shifts of 27 sites. How well it ranks similar crystals hasn't been tested.", "Spin–orbit coupling is left out, which can move the gradients at and beside Pt and Sn. In our tests it moved some heavy elements' by next to nothing, and Bi's in Bi₂Se₃ by over half.", "Where the asymmetry is near 1, the signs and Vzz's axis say little."], "values": {"sites": {"Sn1": {"isomer_shift_mm_per_s": 1.78, "quadrupole_splitting_mm_per_s": -0.71, "Vzz_1e21_V_per_m2": 7.64, "asymmetry": 0.86, "Vzz_axis": "along c"}, "Sn2": {"isomer_shift_mm_per_s": 1.74, "quadrupole_splitting_mm_per_s": -0.83, "Vzz_1e21_V_per_m2": 9.99, "asymmetry": 0.18, "Vzz_axis": "at 54° to its shortest bond (to Pt)"}}, "mean_isomer_shift_mm_per_s": 1.76}, "structure": {"cell": {"a": 4.087, "b": 13.117, "c": 7.542}, "sites": [["La", "2a", 0, 0, 0], ["Y", "4d", 0, 0.2052, 0.3825], ["Pd", "2a", 0, 0, 0.5808], ["Pt", "4e", 0.5, 0.1704, 0.0864], ["Sn", "2b", 0.5, 0, 0.3355], ["Sn", "4e", 0.5, 0.129, 0.7099]], "relaxed_in": "r²SCAN", "starting_structure": "a calculated one from the Open Quantum Materials Database"}, "ground_state": {"method": "r²SCAN", "program": "dft", "energy_above_hull_meV_per_atom": 15, "magnetic_order": "none"}, "notes_on_the_results": {"notes": ["By Löwdin's projections, Sn1's valence shell holds 1.36 s and 2.93 p electrons, of which the p orbital along the axis of Vzz holds 0.87 electrons, and the two across it 1.03 each on average; Sn2's valence shell holds 1.37 s and 2.96 p electrons, of which the p orbital along the axis of Vzz holds 0.90 electrons, and the two across it 1.03 each on average. These counts move charge from anions to cations, so they compare only between sites with like neighbours, and to about 0.03 electron. In our tests an imbalance of under 0.2 electron followed the gradient poorly. In a few test crystals an s electron was worth about +3.6 mm/s of shift, and a p electron −0.4."]}, "run_times": {"this_property": ["r²SCAN single point with electric field gradients, 2 runs (9 atoms): 27 s (1,040 k-points) and 38 s (1,920 k-points) on 16 vCPUs (AMD EPYC).", "r²SCAN single point (9 atoms, 480 k-points): 61 s on 4 vCPUs (AMD EPYC).", "Together these used 21 vCPU-minutes."]}}